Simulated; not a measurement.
{"formula": "Ca2MgPd4Ge3", "space_group": "P-4m2", "property": "plasma frequency and Fermi velocity", "method": {"name": "r²SCAN", "program": "The DFT code and BoltzTraP2 26.3.1", "known_error": "In our tests on 28 metals, its plasma frequencies missed the measured ones by 13% in the median and were mostly too high, most of all in the magnets Fe and FeSn, at 1.7 and 2.6 times the measured."}, "notes": ["BoltzTraP2 interpolated the bands from 693 irreducible k-points. The sums over the Fermi surface are at 300 K, without spin–orbit coupling. The plasma frequency is Drude's, unscreened. All electrons are taken to have one mean free path λ, which isn't calculated. Correlations that make electrons heavier are left out."], "values": {"plasma_frequency_eV": 4.72, "rms_fermi_velocity_1e5_m_per_s": 5.7, "resistivity_times_mean_free_path_1e-16_ohm_m2": 13.1, "lowest_plasma_frequency_eV": 3.91, "highest_plasma_frequency_eV": 5.08, "resistivity_times_mean_free_path_along_best_axis_1e-16_ohm_m2": 10.9, "resistivity_times_mean_free_path_along_worst_axis_1e-16_ohm_m2": 21.5}, "structure": {"cell": {"a": 4.233, "c": 10.618}, "sites": [["Ca", "2g", 0, 0.5, 0.2588], ["Mg", "1a", 0, 0, 0], ["Pd", "1c", 0.5, 0.5, 0.5], ["Pd", "1d", 0, 0, 0.5], ["Pd", "2g", 0, 0.5, 0.8579], ["Ge", "1b", 0.5, 0.5, 0], ["Ge", "2g", 0, 0.5, 0.6274]], "relaxed_in": "r²SCAN", "starting_structure": "a calculated one from the Alexandria database"}, "ground_state": {"method": "r²SCAN", "program": "dft", "energy_above_hull_meV_per_atom": 42, "magnetic_order": "none"}, "notes_on_the_results": {"notes": ["The plasma frequency is 5.08 eV in the ab plane and 3.91 along c, with a root mean square of 4.72. On their own k-mesh, these sums have 0.50 states per eV and atom at the Fermi level.", "The resistivity times λ is 10.9 × 10⁻¹⁶ Ω m² in the ab plane and 21.5 along c, with a harmonic mean of 13.1."]}, "run_times": {"this_property": ["r²SCAN single point with band energies (10 atoms, 256 k-points, bands at 50 k-points): 31 s on 4 vCPUs (AMD EPYC).", "r²SCAN single point with band energies, 6 runs (10 atoms, 256 k-points): from 12 s (bands at 115 k-points) to 35 s (bands at 320 k-points) on 16 vCPUs (AMD EPYC), summing to 2.5 min.", "BoltzTraP2, band interpolation and Boltzmann transport, 4 runs (10 atoms, 8 bands): from 5 s (50 irreducible k-points) to 9 s (693 irreducible k-points) on 4 vCPUs (AMD EPYC), summing to 25 s.", "Together these used 43 vCPU-minutes."]}}